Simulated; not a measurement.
{"formula": "BaMn2AsN2", "space_group": "P-1", "property": "relaxed structure and formation energy", "method": {"name": "r²SCAN", "program": "dft", "known_error": "On magnetic metals in our tests, it missed measured formation enthalpies by 0.08 eV per atom and volumes by 2% on average. Its competing phases and elements may have used one too. Put on one zero, their energies agreed within 0.13 meV per atom in nine of ten, but about one magnetic run in fifty ended in another state."}, "notes": ["A learned potential took the relaxation's first steps, and DFT finished it. No distortion of lower symmetry was looked for, except any that an order of spins or orbitals brings, so the crystal may be unstable against one.", "The hull is built from a list of measured and predicted phases of these elements, in the same method. Most of those were relaxed by a learned potential and then loosely by DFT, which in a few left the potential's cell as it was.", "In our tests the cohesive energies of 22 transition metals missed by 0.4 eV per atom on average, and a compound carries its elements' errors in proportion.", "A label such as Mn1 counts that element's sites, in the structure's order.", "Our list of phases has no other structure of this formula, so none was compared.", "A non-collinear magnetic order, of which none was calculated, may be lower.", "r²SCAN can give a metal moments that are too large, or that the real one lacks, and can choose the wrong order."], "caution": "Some of these results are doubtful; see the notes after them.", "structure": {"cell": {"a": 5.216, "b": 6.658, "c": 7.314, "alpha": 108.97, "beta": 94.97, "gamma": 98.5}, "sites": [["Ba", "2i", 0.2477, 0.3077, 0.1604], ["Mn", "2i", 0.0655, 0.1369, 0.6766], ["Mn", "2i", 0.4336, 0.8686, 0.3103], ["As", "2i", 0.2318, 0.7971, 0.575], ["N", "2i", 0.1618, 0.8904, 0.1594], ["N", "2i", 0.3607, 0.3142, 0.7829]], "relaxed_in": "r²SCAN", "before_relaxation": {"source": "a calculated one from the Alexandria database", "space_group": "P2_1/m", "cell": {"a": 6.499, "b": 4.941, "c": 7.403, "beta": 111.23}, "sites": [["Ba", "2e", 0.1823, 0.25, 0.3456], ["Mn", "4f", 0.3701, 0.0001, 0.8182], ["As", "2e", 0.7097, 0.25, 0.936], ["N", "2e", 0.165, 0.25, 0.7226], ["N", "2e", 0.6143, 0.25, 0.3474]]}}, "values": {"formation_energy_eV_per_atom": -0.638, "energy_above_hull_meV_per_atom": 187, "cohesive_energy_eV_per_atom": 4.13, "band_gap_eV": 0.0, "states_at_fermi_level_per_eV_per_atom": 0.1, "unenhanced_sommerfeld_coefficient_mJ_per_K2_per_mol_of_atoms": 0.22, "density_g_per_cm3": 4.95, "volume_Å3_per_atom": 19.59, "magnetic_order": "antiferromagnetic", "kind_of_order_is_decided_in_this_method": true, "net_moment_μB_per_formula_unit": 0.0, "dimensions_of_bonding": 3, "is_polar": false, "nearest_neighbours_Å": {"Mn–N": 1.74, "Mn–As": 2.43, "Ba–N": 2.75}, "neighbours": {"Ba": "4 N at 2.75 to 2.89 Å, 4 Mn at 3.35 to 3.75 Å and 3 As (1 at 3.42, 1 at 3.48 and 1 at 3.68 Å)", "Mn1": "2 N at 1.74 and 1.79 Å (116° apart), 2 As at 2.45 and 2.49 Å and 3 Mn (1 at 2.59 and 2 at 2.61 Å) [MnN₂As₂ tetrahedron, angles 99 to 120°]", "Mn2": "2 N at 1.75 and 1.77 Å (121° apart), 2 As at 2.43 and 2.47 Å and 3 Mn (2 at 2.61 and 1 at 2.72 Å) [MnN₂As₂ tetrahedron, angles 98 to 121°]", "As": "4 Mn at 2.43 to 2.49 Å and 3 Ba (1 at 3.42, 1 at 3.48 and 1 at 3.68 Å)", "N1": "2 Mn at 1.77 and 1.79 Å (94° apart) and 2 Ba at 2.75 and 2.84 Å", "N2": "2 Mn at 1.74 and 1.75 Å (97° apart) and 2 Ba at 2.88 and 2.89 Å"}, "lowest_mixture_of_other_formulas": [{"formula": "MnN", "space_group": "Fm-3m", "share_of_atoms": 0.667, "formation_energy_eV_per_atom": -0.587, "structure_is_from": "the Materials Project"}, {"formula": "BaAs", "space_group": "P-62m", "share_of_atoms": 0.333, "formation_energy_eV_per_atom": -1.3, "structure_is_by_analogy": true}], "energy_above_that_mixture_meV_per_atom": 187}, "notes_on_the_results": {"notes": ["The states at the Fermi level are averaged over about 0.1 eV. Its bands overlap so little that this average may be what gives it most of them, so they and the Sommerfeld coefficient are only rough.", "The crystal's relaxation began in space group P2_1/m with 12 atoms in the primitive cell, and didn't keep that symmetry.", "Through its 3 As and 4 N, Ba shares edges with 4 Ba and 4 Mn, and corners with 2 Ba and 12 Mn. Through its 2 As and 2 N, each Mn shares edges with 2 Ba and 3 Mn, and corners with 6 Ba and 2 Mn (Mn–As–Mn 95 to 102°).", "The formation energy is relative to bcc Ba, antiferromagnetic δ-Mn (lower in r²SCAN than its usual form), black As (not its usual form) and N₂ molecules.", "Any gap is under 0.05 eV, as the valence and conduction bands touch or nearly do. They are at most 0.01 eV apart.", "Its bands, in r²SCAN, touch or overlap only slightly, and that functional can close a real gap."]}, "run_times": {"relaxation_and_ground_state": ["The learned potential PET-OMat, first guess at the structure, which DFT may not use (12 atoms): 7 s on 4 vCPUs (Intel Xeon).", "r²SCAN single point, 3 runs (12 atoms): from 16 s (200 k-points, light settings) to 25 s (48 k-points, spin-polarised) on 4 vCPUs, summing to 62 s.", "r²SCAN single point, 47 runs (spin-polarised): from 10 s (12 atoms, 200 k-points, light settings) to 90 s (24 atoms, 210 k-points) on 16 vCPUs (AMD EPYC), summing to 21 min.", "r²SCAN relaxation, 12 runs (spin-polarised): from 31 s (12 atoms, 180 k-points, 6 steps) to 2.5 min (24 atoms, 96 k-points, 16 steps) on 16 vCPUs (AMD EPYC), summing to 14 min.", "r²SCAN single point, 4 runs (spin-polarised, light settings): from 35 s to 4.9 min (both of those: 12 atoms, 200 k-points) on 16 vCPUs (AMD EPYC), summing to 7.2 min.", "r²SCAN single point with band energies, 2 runs (24 atoms, 210 k-points, spin-polarised): 69 s (bands at 36 k-points) and 2.8 min (bands at 303 k-points) on 16 vCPUs (AMD EPYC).", "Together these used 12 vCPU-hours."]}}